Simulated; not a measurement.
{"formula": "K2ZrSi3O9", "space_group": "P6_3/m", "property": "relaxed structure and formation energy", "method": {"name": "r²SCAN", "program": "dft", "known_error": "On oxides and halides in our tests, it missed measured formation enthalpies by 0.07 eV per atom and volumes by 1% on average. Its competing phases and elements may have used one too. Put on one zero, their energies agreed within 0.13 meV per atom in nine of ten, but about one magnetic run in fifty ended in another state."}, "notes": ["The hull is built from a list of measured and predicted phases of these elements, in the same method. Most of those were relaxed by a learned potential and then loosely by DFT, which in a few left the potential's cell as it was.", "In our tests the cohesive energies of 22 transition metals missed by 0.4 eV per atom on average, and a compound carries its elements' errors in proportion.", "A label such as O1 counts that element's sites, in the structure's order.", "The formation energy is relative to bcc K, ω-Zr (lower in r²SCAN than its usual form), diamond Si and O₂ molecules.", "Our list of phases has no other structure of this formula, so none was compared.", "The gap in r²SCAN is typically 20 to 30% too narrow, by our tests."], "caution": "Some of these results are doubtful; see the notes after them.", "values": {"formation_energy_eV_per_atom": -3.062, "energy_above_hull_meV_per_atom": 0, "cohesive_energy_eV_per_atom": 6.19, "band_gap_eV": 5.63, "gap_is_direct": false, "least_direct_gap_eV": 5.79, "density_g_per_cm3": 3.1, "volume_Å3_per_atom": 14.19, "magnetic_order": "none", "dimensions_of_bonding": 3, "is_polar": false, "nearest_neighbours_Å": {"Si–O": 1.6, "Zr–O": 2.09, "K–O": 2.81}, "neighbours": {"K": "9 O (3 at 2.81, 3 at 3.13 and 3 at 3.26 Å) [3 more O at 3.47 Å]", "Zr": "6 O at 2.09 Å [ZrO₆ octahedron]", "Si": "4 O (2 at 1.60, 1 at 1.64 and 1 at 1.65 Å) [SiO₄ tetrahedron, angles 106 to 117°]", "O1": "2 Si at 1.64 and 1.65 Å (134° apart) and 2 K at 3.26 Å", "O2": "1 Si at 1.60 Å, 1 Zr at 2.09 Å (Si–O–Zr 141°) and 2 K at 2.81 and 3.13 Å"}, "shortest_distances_of_other_pairs_Å": {"Si–Si": 3.03, "Zr–Si": 3.48, "K–Si": 3.58}, "lowest_mixture_of_other_formulas": [{"formula": "K2ZrSi2O7", "space_group": "P2_1/c", "share_of_atoms": 0.6, "formation_energy_eV_per_atom": -3.053, "structure_is_from": "the Materials Project"}, {"formula": "K2ZrSi6O15", "space_group": "C2/c", "share_of_atoms": 0.4, "formation_energy_eV_per_atom": -3.054, "structure_is_by_analogy": true}], "energy_above_that_mixture_meV_per_atom": -9}, "measured": ["Measured at an unlisted temperature: a = 6.936 Å and c = 10.182 Å (Xu et al., Physics and Chemistry of Minerals, 2005; COD 9007382). The relaxed volume is 0.3% larger. In the measured cell, the relaxed fractional coordinates put every atom within 0.04 Å of its measured place.", "Measured: density 3.1 g/cm³ (wadeite).", "Measured: density 3.16 g/cm³ (wadeite, calculated from X-ray cell).", "Measured: formation enthalpy -4569.9 kJ/mol (wadeite, 298 K, drop-solution calorimetry).", "Measured: volume 14.14 Å³/atom (diffraction).", "Measured: volume 13.95 Å³/atom (diffraction).", "Measured: volume 14.02 Å³/atom (diffraction)."], "structure": {"cell": {"a": 6.927, "c": 10.242}, "sites": [["K", "4f", "1/3", "2/3", 0.0547], ["Zr", "2b", 0, 0, 0], ["Si", "6h", 0.3859, 0.1241, 0.25], ["O", "6h", 0.4841, 0.3949, 0.25], ["O", "12i", 0.0161, 0.7611, 0.6167]], "relaxed_in": "r²SCAN", "before_relaxation": {"source": "a measured one from the Crystallography Open Database", "space_group": "P6_3/m", "cell": {"a": 6.936, "c": 10.182}, "sites": [["K", "4f", "1/3", "2/3", 0.0584], ["Zr", "2b", 0, 0, 0], ["Si", "6h", 0.3892, 0.1308, 0.25], ["O", "6h", 0.488, 0.398, 0.25], ["O", "12i", 0.0156, 0.7571, 0.6177]]}}, "notes_on_the_results": {"notes": ["A learned potential took the relaxation's first steps, and DFT finished it. Its relaxation looked for no distortion of lower symmetry, except any that an order of spins or orbitals brings. A separate calculation of its harmonic phonons, in the same method, gave an imaginary mode. That may mean that the crystal would distort at 0 K. These values are for the structure as given.", "Through its 6 O, Zr shares corners with 6 Si. Through its 4 O, Si shares corners with 2 Zr and 2 Si (Si–O–Si 134°). That count leaves out K.", "The relaxed crystal is itself among the listed phases, one from the Materials Project, and the Materials Project or the COD lists a sample in its space group.", "No moments survive from a start with parallel spins.", "The band gap is indirect, from M to Γ. The least direct gap lies at Γ."]}, "run_times": {"relaxation_and_ground_state": ["r²SCAN single point, 2 runs (30 atoms): 11 s (144 k-points) and 14 s (48 k-points, spin-polarised) on 16 vCPUs (AMD EPYC).", "r²SCAN relaxation (30 atoms, 48 k-points, 5 steps): 8 s on 16 vCPUs (AMD EPYC).", "r²SCAN single point with band energies, 2 runs (30 atoms, 48 k-points): 7 s (bands at 10 k-points) and 10 s (bands at 24 k-points) on 16 vCPUs (AMD EPYC).", "Together these used 13 vCPU-minutes."]}}